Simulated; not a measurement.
{"formula": "RbOCN", "space_group": "Ima2", "property": "spin–orbit splittings at the band edges", "method": {"name": "r²SCAN with spin–orbit coupling", "program": "dft", "known_error": "In our tests on 11 semiconductors with no atom heavier than tellurium, r²SCAN's split-off energies were typically 5% under the measured ones (in Carrier and Wei, arXiv:cond-mat/0403409), while its gaps are usually too narrow, and its spin splittings have had only one test against measurement (Sakano et al., arXiv:1205.3005)."}, "notes": ["The bands, and so the gap, were made self-consistent with spin–orbit coupling, with no atom moved.", "Coordinates of k are in the reciprocal axes of the conventional cell.", "The remaining notes are on the crystal's structure and ground state.", "The gap in r²SCAN is typically 20 to 30% too narrow, by our tests."], "caution": "The crystal's structure or ground state is in some doubt; see the notes after the results.", "values": {"r²SCAN_gap_without_the_coupling_eV": 5.22, "r²SCAN_gap_with_the_coupling_eV": 5.22, "valence_top_at": "zone-boundary point k = (1, 0, 0)", "conduction_bottom_at": "Γ", "valence_spin_splitting_meV": 0, "valence_spin_splitting_coefficient_α_eV_Å": "under 0.05", "conduction_spin_splitting_meV": 0, "conduction_spin_splitting_coefficient_α_eV_Å": "under 0.05"}, "structure": {"cell": {"a": 7.391, "b": 6.242, "c": 6.299}, "sites": [["Rb", "4a", 0, 0, 0], ["C", "4b", 0.25, 0.0009, 0.4974], ["O", "4b", 0.25, 0.6363, 0.1351], ["N", "4b", 0.25, 0.1337, 0.3623]], "relaxed_in": "r²SCAN", "starting_structure": "a calculated one from the Materials Project"}, "ground_state": {"method": "r²SCAN", "program": "dft", "energy_above_hull_meV_per_atom": 29, "magnetic_order": "none"}, "notes_on_the_results": {"notes": ["Without the coupling, neither edge is a threefold level that lies clear of the other bands, so no split-off energy is given.", "Spins at the valence edge: the band's two branches lie within 1 meV of each other. Near the zone-boundary point k = (1, 0, 0) they have no splitting that is linear in k, or one with a coefficient under 0.05 eV Å.", "Spins at the conduction edge: the band's two branches lie within 1 meV of each other. Near Γ they have no splitting that is linear in k, or one with a coefficient under 0.05 eV Å. The fit gives about 0.007, which is too small to be resolved here.", "The remaining notes are on the crystal's structure and ground state.", "The crystal lies 29 meV per atom above another structure of this formula, one from our own calculations in space group R-3c."]}, "run_times": {"this_property": ["r²SCAN+SOC single point with band energies (8 atoms, 4×4×4 k-mesh, with a search for the band edges over many further k-points): 12 s on 16 vCPUs (Intel Xeon)."]}}